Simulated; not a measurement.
{"formula": "UNi2Sn", "space_group": "Fm-3m", "property": "Bader charges", "method": {"name": "r²SCAN, with Bader's analysis of the density", "program": "our DFT code", "known_error": "In our tests on over 100 crystals, our DFT code's and VASP's mean charges of an element differed by 0.01 e in the median, and by about 0.3 e at most, in perchlorates, where our DFT code's match a calculation with all the electrons."}, "notes": ["A Bader charge is not an oxidation state: in a salt it's usually smaller, and in an alloy it also counts how the atoms share the space.", "Our own script averages the atoms' charges, and gives any maximum of the density on a bond between two like atoms of a non-metal or metalloid to those atoms.", "Electrons between the atoms, as in an electride, count as an atom's unless the density has a maximum there.", "The values leave out spin–orbit coupling.", "The remaining notes are on the crystal's structure and ground state.", "A partly filled 5f shell has several states in r²SCAN, and a calculation can end in one that is up to 0.1 eV per atom above the lowest, with another gap and another ranking of the magnetic orders. In our tests, r²SCAN's volumes for metals with moments on uranium ran from 4% too small to 7% too large.", "DFT can miss strong correlation in the 5f bands of uranium, so the real states at the Fermi level may be quite different.", "r²SCAN can give a metal moments that are too large, or that the real one lacks, and can choose the wrong order."], "caution": "The crystal's structure or ground state is in some doubt; see the notes after the results.", "structure": {"cell": {"a": 6.486}, "sites": [["U", "4a", 0, 0, 0], ["Ni", "8c", 0.25, 0.25, 0.25], ["Sn", "4b", 0.5, 0.5, 0.5]], "relaxed_in": "r²SCAN", "starting_structure": "a measured one from the Crystallography Open Database"}, "values": {"mean_charges_e": {"U": 1.29, "Ni": -0.56, "Sn": -0.17}, "mean_basin_volumes_Å3": {"U": 19.3, "Ni": 14.4, "Sn": 19.9}}, "ground_state": {"method": "r²SCAN", "program": "our DFT code", "energy_above_hull_meV_per_atom": 49, "magnetic_order": "antiferromagnetic"}, "notes_on_the_results": {"notes": ["The remaining notes are on the crystal's structure and ground state.", "The ground state's moments on uranium are the spins alone, without the orbital moments that spin–orbit coupling brings. The real moments on uranium, and their order, may be quite different, and in many such metals they vanish.", "In its magnetic order, a distortion strains the crystal by up to 1.4%, which is averaged out in the structure that is given."]}, "run_times": {"this_property": ["Our DFT code, r²SCAN single point with Bader charges (8 atoms, 640 k-points, spin-polarised): 67 s on 4 vCPUs (AMD EPYC)."]}}